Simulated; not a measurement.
{"formula": "FrZn3F9", "space_group": "P6/mmm", "property": "band gap", "method": {"name": "HSE06, without phonons or spin–orbit coupling, but for the values that name the coupling", "program": "dft", "known_error": "In our tests HSE06 closed several narrow gaps, of up to 0.3 eV, and an optical one of 0.75 eV. A zero can also be false where the real crystal has a lower symmetry."}, "notes": ["The calculation keeps the crystal's symmetry, so it could miss a gap that needs orbitals or charges to order, or atoms to pair.", "The remaining notes are on the crystal's structure and ground state.", "Nearly all the compounds of Fr from which the hull is built are copies of like elements' compounds, so a missing competing phase is likelier than usual."], "caution": "The crystal's structure or ground state is in some doubt; see the notes after the results.", "structure": {"cell": {"a": 7.424, "c": 3.874}, "sites": [["Fr", "1a", 0, 0, 0], ["Zn", "3g", 0.5, 0, 0.5], ["F", "3f", 0.5, 0, 0], ["F", "6m", 0.2055, 0.411, 0.5]], "relaxed_in": "r²SCAN", "starting_structure": "a guess, made by putting other elements into another crystal's structure, with its cell estimated from like compounds, by learned potentials and a fit to DFT's volumes"}, "values": {"band_gap_eV": 0.0, "band_gap_with_spin_orbit_eV": 0.0}, "ground_state": {"method": "r²SCAN", "program": "dft", "energy_above_hull_meV_per_atom": 0, "band_gap_eV": 0.0, "band_gap_with_spin_orbit_eV": 0.0, "magnetic_order": "none"}, "notes_on_the_results": {"notes": ["When HSE06 is made self-consistent with spin–orbit coupling, there is still no gap.", "The remaining notes are on the crystal's structure and ground state.", "By the formula's charges, its anions' p bands have holes, which r²SCAN tends to spread too far. A real crystal would probably trap those, on single anions or between two, and so have a gap."]}, "run_times": {"this_property": ["HSE06 single point with band energies (13 atoms, 112 k-points, bands at 7 k-points): 64 s on 32 vCPUs (Intel Xeon).", "r²SCAN+SOC single point with band energies (13 atoms, 225 k-points, with a search for the band edges over many further k-points): 2.1 min on 16 vCPUs (Intel Xeon).", "HSE06+SOC single point with band energies (13 atoms, 112 k-points, bands at 2 k-points): 98 min on 32 vCPUs (Intel Xeon).", "Together these used 53 vCPU-hours."]}}